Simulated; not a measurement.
{"subject": "Diffusion of one Mo adatom on Ru(0001) with Ga in a quarter of its top layer", "series": ["Adatoms on Ru(0001) with Ga in a quarter of its top layer, in which the adatom changes", "Mo adatoms on Ru(0001), with a solute in a quarter of its top layer, in which the solute changes"], "substrate": "The cell has Ga₄Ru₆₀ and one adatom, in 10.76 × 10.76 Å at 60°, and is 21.9 Å high. It was cut from the hcp crystal (a = 2.691 Å in PBEsol, and r²SCAN+rVV10's c/a of 1.577), with close-packed rows along x, and its lowest 32 atoms are held. The added element's arrangement is a chosen model, p(2×2), and wasn't compared with others, such as mixed, clustered or misfitted ones. The clean slab was relaxed in each semilocal method, also from one random shake, which found nothing lower by over 0.02 eV. No other reconstruction was tried, whatever the real face does.", "method": {"PBEsol": "Plane-wave PAW in the DFT code, with a cutoff of 420 eV (the middle of a smooth one), 3 × 3 k-points centred on Γ, Gaussian smearing of 0.15 eV extrapolated to zero, and a dipole correction. Sites and saddles were run without spin, unless a test of each found a lower magnetic state. Each site and saddle is converged to 0.03 eV/Å on DFT's own forces, and each saddle's DFT curvature along its path is negative or nearly zero, unless a doubt says otherwise. Forces had an SCF tolerance of 1e-6 eV an atom, which is looser than the default. Each energy had the default, and the program's search for lower electronic states. In a magnetic slab that search keeps the order of the slab's moments.", "r²SCAN+rVV10": "Converged in the same way at its own lattice constant (+0.2%), with a cutoff of 450 eV. Its points began at PBEsol's, and it had no search of its own for other sites or paths.", "RPBE": "Converged in the same way at its own lattice constant (+1.6%), with a cutoff of 420 eV. Its points began at PBEsol's, and it had no search of its own for other sites or paths.", "search": "The learned potential PET-MAD-S v1.6.0, corrected to this case's 21 PBEsol points, proposed the structures. From 9 unlike places it found 3 sites and traced 2 paths between sites, and 1 exchange with one surface atom, of which DFT followed the lowest if it came within about 0.6 eV of the hops. Every energy here is DFT's, but which sites a saddle joins, and the stability of each point in other directions, rest on that corrected potential. An exchange that DFT didn't follow can still end far below the adatom's lowest site.", "left_out": "The energies have no zero-point or thermal part, and no spin–orbit coupling. The cell is neutral, and the surface has no defects but those named."}, "known_errors": ["No measurement on a strained, capped, alloyed or partly covered metal was compared. Against 87 measured barriers on flat faces, mostly of metals, r²SCAN+rVV10's median error is 26% (0.08 eV), more often too high than too low, which misses our mark of 20%. Between cases that share an adatom or a substrate and differ by over 0.1 eV, it has the right order in 169 of 186 pairs, with a mean error of 47% of the mean difference. The measurements have errors too, and those of different laboratories sometimes differ severalfold. On the 67 that all three have, the median errors are 25% in r²SCAN+rVV10, 26% in PBEsol and 19% in RPBE.", "Against 26 measured adsorption energies of metal atoms, nearly all on metals, r²SCAN+rVV10's median error is 26% (0.53 eV; always guessing the measured median gives 15%), and it binds too strongly in 21. That misses our mark of 10%.", "A harder search from other starts, begun on another potential, was made for 24 random cases of this sort. It changed none of 31 barriers by over 0.03 eV, and 2 more had a value in only one of the searches. Rearranged structures are only met by chance, and it met one over 0.1 eV below the usual search's lowest in 1 of those cases. In one its lowest site was 1.6 eV (20%) higher.", "In 15 random cases on flat metals, two more layers with a finer k-mesh and more vacuum changed barriers by a mean of 0.01 eV (2% of their mean size) and at most 0.03 eV, and adsorption energies by a mean of 0.04 eV (1% or less of their mean size) and at most 0.14 eV. In 1 case the larger cell gave no barrier. In one more the two cells' lowest sites were unlike structures, 2.8 eV apart.", "In 11 random cases on flat metals, a wider cell changed barriers by a mean of 0.01 eV (3% of their mean size) and at most 0.07 eV, and adsorption energies by a mean of 0.04 eV (1% of their mean size) and at most 0.11 eV. In one more the two cells' lowest sites were unlike structures, 1.1 eV apart."], "meanings": "An adsorption energy is from the clean slab and the free atom, and is negative where the atom binds. A barrier for hopping is the highest saddle on the lowest route that was found from the adatom's lowest site to a copy of it, less that site's energy. A structure counts as rearranged, and not as a site, if an atom of the slab has left its place, or if the adatom lies over 2 Å below where it would touch the slab from above (by covalent radii).", "doubts": ["Some of these results are doubtful; see the notes after them."], "energies_eV": {"barrier for hopping, in the easiest direction": {"PBEsol": 1.246, "r²SCAN+rVV10": 1.175, "RPBE": 1.165}, "adsorption energy": {"PBEsol": -5.932, "r²SCAN+rVV10": -4.653, "RPBE": -4.631}}, "agreement_between_methods": ["The barrier for hopping spans 0.081 eV among these 3 methods, or 7% of their mean size.", "The adsorption energy spans 1.301 eV among these 3 methods, or 26% of their mean size.", "They agree on the sign of each energy that more than one of them gives."], "rates_per_second": {"about": "At 25, 100, 250 and 400 °C, for crossing one copy of that saddle from the site that its barrier counts from, by transition-state theory with no tunnelling or recrossing. Every method takes PBEsol's prefactors, which treat the adatom alone, on a held slab, as a quantum harmonic oscillator. The prefactors haven't been checked against measurements, and an error of 0.1 eV in a barrier changes a rate 49-fold at 25 °C and 5.6-fold at 400 °C.", "hopping, in the easiest direction": {"prefactor": "3.3e12, 3.3e12, 3.3e12, 3.3e12 (from vibrations of 3.9, 3.9 and 7.5 THz at the site, and 4.8 and 7.3 THz across the saddle)", "PBEsol": "2.9e-9, 4.9e-5, 3.3e0, 1.5e3", "r²SCAN+rVV10": "4.5e-8, 4.4e-4, 1.6e1, 5.2e3", "RPBE": "6.7e-8, 6.1e-4, 2.0e1, 6.2e3", "fastest_over_slowest": "23, 12, 6, 4"}}, "routes_in_PBEsol": {"barrier for hopping, in the easiest direction": "Routes of this height span the whole plane. On the corrected potential one of them has 2 moves, of 2.7 and 2.7 Å, and advances by (-5.4, 0.0) Å."}, "sites_and_saddles_in_PBEsol": {"lowest site": {"place": "an hcp hollow (above an atom of the second layer)", "nearest_neighbours_A": "3 Ru at 2.32", "height_over_the_clean_slab's_outermost_atom_A": 1.43, "most_displaced_atom_of_the_slab": "Ru, by 0.16 Å", "adatom's_Bader_charge_e": 0.46, "adatom's_Hirshfeld_moment_muB": 0.0, "change_in_the_work_function_eV": -0.58, "atoms_around_the_adatom_A": "Mo 0.00 0.00 0.00; Ru 0.00 1.69 -1.59; Ru -1.46 -0.84 -1.59; Ru 1.46 -0.84 -1.59; Ga 2.72 1.57 -1.41; Ga 0.00 -3.14 -1.41; Ga -2.72 1.57 -1.41; Ru 0.00 0.00 -3.74"}, "saddle of the hop": {"energy_over_the_lowest_site_eV": 1.246, "place": "0.2 Å from a bridge", "nearest_neighbours_A": "1 Ru at 2.18, 1 Ga at 2.48, 1 Ru at 2.49", "height_over_the_clean_slab's_outermost_atom_A": 1.43, "most_displaced_atom_of_the_slab": "Ga, by 0.39 Å", "adatom's_Bader_charge_e": 0.4, "adatom's_Hirshfeld_moment_muB": 0.0, "change_in_the_work_function_eV": -0.62, "adatom's_rough_share_of_the_motion_along_the_path": 0.81, "atoms_around_the_adatom_A": "Mo 0.00 0.00 0.00; Ru -0.59 -1.27 -1.66; Ga 1.11 1.58 -1.55; Ru -1.59 1.21 -1.49; Ru 2.11 -0.93 -1.59; Ru -3.24 -1.05 -1.68; Ru 0.89 -0.28 -3.74; Ru 0.91 -3.48 -1.65; Ru -0.53 3.70 -1.67; Ga -1.83 -3.41 -1.33; Ru -1.82 -0.27 -3.76"}, "other site 1": {"energy_over_the_lowest_site_eV": 0.718, "place": "0.3 Å from a bridge", "nearest_neighbours_A": "2 Ru at 2.25", "height_over_the_clean_slab's_outermost_atom_A": 1.48, "most_displaced_atom_of_the_slab": "Ru, by 0.21 Å", "adatom's_Bader_charge_e": 0.4, "adatom's_Hirshfeld_moment_muB": 0.0, "change_in_the_work_function_eV": -0.64, "atoms_around_the_adatom_A": "Mo 0.00 0.00 0.00; Ru 0.36 1.51 -1.63; Ru -1.13 -1.07 -1.63; Ga 1.84 -1.06 -1.49; Ru -2.29 1.32 -1.70; Ru 3.13 1.32 -1.73; Ru 0.41 -3.37 -1.73; Ru 0.39 -0.22 -3.79; Ga -1.03 3.71 -1.47; Ga -3.73 -0.97 -1.47"}}, "clean_surface": {"work_function_eV": {"PBEsol": 4.93, "r²SCAN+rVV10": 4.92, "RPBE": 4.63}, "top_layer's_d_band_centre_from_the_Fermi_level_eV": {"PBEsol": {"Ru": -1.41}}, "largest_Hirshfeld_moment_of_an_atom_muB": {"PBEsol": 0.0, "r²SCAN+rVV10": 0.68, "RPBE": 0.0}}, "free_atom": {"moment_muB": {"PBEsol": 6.0, "r²SCAN+rVV10": 6.0, "RPBE": 6.0}}, "notes_on_the_results": {"doubts": ["The clean slab is magnetic in r²SCAN+rVV10 (up to 0.68 μB on an atom), but not in PBEsol and RPBE. That magnetism may be an error of the functional, which its values then carry."]}, "run_times": ["r²SCAN+rVV10 relaxation of a bulk metal in the DFT code (2 atoms): 12 s on 8 vCPUs (AMD EPYC).", "r²SCAN+rVV10 relaxation of a clean slab (64 atoms): 1,006 s on 16 vCPUs (AMD EPYC).", "PBEsol relaxation of a bulk metal in the DFT code (2 atoms): 8 s on 8 vCPUs (AMD EPYC).", "PBEsol relaxation of a clean slab, 2 runs (64 atoms): 69 to 220 s each on 16 vCPUs (AMD EPYC).", "search for sites and paths on the learned potential PET-MAD-S v1.6.0 (65 atoms): 311 s on 8 vCPUs (AMD EPYC).", "PBEsol single points that steer the search in the DFT code, 7 runs (65 atoms): 25 to 370 s each on 16 vCPUs (AMD EPYC, AMD EPYC 9755, Intel Xeon).", "search for sites and paths on the learned potential PET-MAD-S v1.6.0, corrected to the DFT points so far, 3 runs (65 atoms): 173 to 340 s each on 8 vCPUs (AMD EPYC).", "PBEsol points that settle a minimum, and its search for lower states, in the DFT code, 2 runs (65 atoms): 242 to 352 s each on 16 vCPUs (AMD EPYC, Intel Xeon 6975P-C).", "PBEsol points that settle a saddle, and its search for lower states, in the DFT code (65 atoms): 279 s on 16 vCPUs (Intel Xeon).", "PBEsol single point of a clean slab, with the search for lower states, in the DFT code (64 atoms): 327 s on 16 vCPUs (Intel Xeon).", "PBEsol states of a free atom in the DFT code (1 atoms): 10 s on 8 vCPUs (AMD EPYC).", "PBEsol single points for the adatom's vibrations in the DFT code, 2 runs (65 atoms): 192 to 390 s each on 16 vCPUs (Intel Xeon, Intel Xeon 6975P-C).", "r²SCAN+rVV10 single point of a clean slab, with the search for lower states, in the DFT code (64 atoms): 308 s on 16 vCPUs (AMD EPYC).", "r²SCAN+rVV10 states of a free atom in the DFT code (1 atoms): 25 s on 8 vCPUs (AMD EPYC).", "r²SCAN+rVV10 points that settle a minimum, and its search for lower states, in the DFT code (65 atoms): 1,371 s on 16 vCPUs (AMD EPYC 9755).", "r²SCAN+rVV10 points that settle a saddle, and its search for lower states, in the DFT code (65 atoms): 963 s on 16 vCPUs (AMD EPYC).", "RPBE relaxation of a bulk metal in the DFT code (2 atoms): 8 s on 8 vCPUs (AMD EPYC).", "RPBE relaxation of a clean slab, 2 runs (64 atoms): 55 to 390 s each on 16 vCPUs (AMD EPYC, Intel Xeon).", "RPBE single point of a clean slab, with the search for lower states, in the DFT code (64 atoms): 200 s on 16 vCPUs (AMD EPYC).", "RPBE states of a free atom in the DFT code (1 atoms): 9 s on 8 vCPUs (AMD EPYC).", "RPBE points that settle a minimum, and its search for lower states, in the DFT code (65 atoms): 398 s on 16 vCPUs (Intel Xeon).", "RPBE points that settle a saddle, and its search for lower states, in the DFT code (65 atoms): 464 s on 16 vCPUs (Intel Xeon 6975P-C)."]}